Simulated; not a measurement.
{"formula": "AlCr5S8", "space_group": "F-43m", "property": "magnetic ordering temperature, exchange couplings and magnons", "method": {"name": "r²SCAN fit to collinear orders' energies, with a classical Monte Carlo", "program": "The DFT code and UppASD 6.0.2", "known_error": "On insulators in our tests, it came within a quarter of the measured ordering temperature for 8 of 17, and was mostly too high."}, "notes": ["The couplings are from the energies of collinear orders, with the relaxed crystal held. 17 runs were made, in cells of up to 28 atoms. The k-meshes have 32 to 64 points.", "The magnons are from linear spin-wave theory without anisotropy.", "The Curie–Weiss temperature is much rougher than an ordering temperature, and can have the wrong sign where couplings compete.", "A coupling's neighbours are the number of such pairs that an atom of its first site has, on average.", "For Cr, Mn, Fe and Ni, r²SCAN's couplings are about 1.2 to 2.2 times too strong (judging by Alaei et al., arXiv:2504.15764). Classical spins order too low, which partly hides that in the temperature.", "An element's sites are numbered as they come in the structure.", "The remaining notes are on the crystal's structure and ground state.", "r²SCAN can choose the wrong magnetic order, or give one to a crystal that really has none."], "caution": "Some of these results are doubtful; see the notes after them.", "structure": {"cell": {"a": 10.056}, "sites": [["Al", "4a", 0, 0, 0], ["Cr", "4c", 0.25, 0.25, 0.25], ["Cr", "16e", 0.6222, 0.6222, 0.6222], ["S", "16e", 0.3853, 0.3853, 0.3853], ["S", "16e", 0.8683, 0.8683, 0.8683]], "relaxed_in": "r²SCAN", "starting_structure": "a calculated one from the Open Quantum Materials Database"}, "values": {"curie_temperature_K": 456, "mean_field_temperature_K": 658, "curie_weiss_temperature_K": 648, "model_keeps_the_order": true, "magnon_bandwidth_meV": 166, "spin_wave_stiffness_meV_Å2": 180, "exchange_stiffness_pJ_per_m": 4.8, "mean_spins_with_what_they_induce_μB": {"Cr1": 5.0, "Cr2": 3.0}, "chief_couplings": [{"pair": "Cr2–Cr2", "distance_Å": 3.47, "neighbours": 3, "J_meV": 13.4}, {"pair": "Cr2–Cr2", "distance_Å": 3.64, "neighbours": 3, "J_meV": -2.2}, {"pair": "Cr2–Cr2", "distance_Å": 7.11, "neighbours": 6, "J_meV": -1.7}, {"pair": "Cr1–Cr2", "distance_Å": 4.16, "neighbours": 12, "J_meV": 23.9}, {"pair": "Cr1–Cr2", "distance_Å": 6.57, "neighbours": 12, "J_meV": 0.5}, {"pair": "Cr1–Cr1", "distance_Å": 7.11, "neighbours": 12, "J_meV": 2.0}]}, "ground_state": {"method": "r²SCAN", "program": "dft", "energy_above_hull_meV_per_atom": 0, "magnetic_order": "ferromagnetic"}, "notes_on_the_results": {"notes": ["They are fitted to E = −Σ J e·e over pairs of unit vectors, so a positive J favours parallel spins. There are 9 couplings, out to 7.1 Å, which take in those of longer bonds. Of the couplings, 3 are too small to tell from none, and taken as none. The fit misses the energies by 0.88 meV per spin, where those energies span 120 meV per spin. With only 7 of the couplings it misses by 2.4, so the others may be standing in for something else, and the results are rough.", "All of one atom's couplings add up to: Cr1 +317, Cr2 +96.7 meV.", "In the model this order is stable against every small turn, so no spiral, canting or other order lies lower.", "With the same couplings, quantum spins that all had one S would have mean-field and Curie–Weiss temperatures (S + 1)/S times as large as these classical ones. But the model's moments differ in size, and if the real spins do too, no such factor holds.", "The remaining notes are on the crystal's structure and ground state.", "Without a U, the gap in r²SCAN of a compound with moments on an open d shell can be several times too narrow."]}, "run_times": {"this_property": ["r²SCAN single point, 13 runs (spin-polarised): from 18 s (14 atoms, 4×4×4 k-mesh) to 61 s (28 atoms, 36 k-points) on 4 vCPUs (AMD EPYC), summing to 7.8 min.", "r²SCAN single point, 4 runs (28 atoms, 36 k-points, spin-polarised): 13 to 24 s each on 16 vCPUs (AMD EPYC), summing to 69 s.", "UppASD, classical Heisenberg Monte Carlo temperature scan with the model's ground state and spin waves (5 spins and 54 couplings per cell, supercells of some thousands of spins): 27 s on 16 vCPUs (AMD EPYC).", "Together these used 57 vCPU-minutes."]}}